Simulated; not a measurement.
{"series": "Loss of a proton from Ca(II) with 1 × catecholate, at a net charge of q", "what_changes": "the net charge q, by protons", "about": "These values are gathered from the members' own records, and the series may have further members that aren't given here. A pair of members is compared in the methods that have both. The methods disagree on it if two put it in opposite orders, each by more than any stated margin, and it's otherwise too close to tell if one is within that margin. Signs are counted likewise. A percentage is null where the mean size is within the margin. Agreement between methods doesn't show that they're right.", "quantities": [{"quantity": "pKa, with 12 outer waters", "methods_and_checks": ["Single points in def2-TZVPD and SMD water, with any CCSD(T) in a local approximation (DLPNO) and near its basis limit, on B3LYP-D4's structures and vibrations of the lowest forms that a learned potential proposed, at 25 °C. Any CCSD(T) has ωB97M-V's outer waters. All methods share their arrangements, which scatter by about 6 kJ/mol a solute, so small differences between members may be chance. Against 183 pKa values of complexes and oxoacids that were measured, or follow from measured constants, ωB97M-V's values with 12 outer waters were 1.6 powers of ten off on average (26% of their mean size), with a mean error of −0.3. The other methods' average misses were: PBE0-D3(BJ) 2.2, r²SCAN-D4 2.6, CCSD(T) 2.1 (on 81). Between like-charged cases that differ only in the ion or the ligand, the 1548 changes were off by 55% of their measured mean size, and 90% of the 1221 of a power of ten or more had the right sign. Within one oxidation state, the 563 changes were off by 80% of their measured mean size, and 85% of the 362 of a power of ten or more had the right sign. The check of ωB97M-V, whose marks were 2 powers of ten, 50% and 85%, was missed. "], "members": [{"member": "q = +1", "note": "[Ca(C₆H₅O₂)(H₂O)₅]⁺ + H₂O ⇌ [Ca(C₆H₄O₂)(H₂O)₆] + H⁺.", "ωB97M-V": 9.6, "PBE0-D3(BJ)": 8.7, "r²SCAN-D4": 7.4}, {"member": "q = 0", "note": "[Ca(C₆H₄O₂)(H₂O)₆] ⇌ [Ca(C₆H₄O₂)(OH)(H₂O)₄]⁻ + H₂O + H⁺.", "ωB97M-V": 12.6, "PBE0-D3(BJ)": 10.4, "r²SCAN-D4": 9.9}], "agreement": {"margin": 0.5, "all methods": {"on_each_member's_sign": {"agree": 2, "disagree": 0}, "on_each_pair's_order": {"agree": 1, "disagree": 0}}, "PBE0-D3(BJ) against ωB97M-V": {"on_each_member's_sign": {"agree": 2, "disagree": 0}, "on_each_pair's_order": {"agree": 1, "disagree": 0}, "mean_difference": -1.55, "mean_absolute_difference_as_percent_of_the_mean_size": 14.0, "mean_absolute_difference_in_changes_between_members_as_percent_of_their_mean_size": 43.3}, "r²SCAN-D4 against ωB97M-V": {"on_each_member's_sign": {"agree": 2, "disagree": 0}, "on_each_pair's_order": {"agree": 1, "disagree": 0}, "mean_difference": -2.45, "mean_absolute_difference_as_percent_of_the_mean_size": 22.1, "mean_absolute_difference_in_changes_between_members_as_percent_of_their_mean_size": 16.7}}}, {"quantity": "pKa, with no outer waters", "methods_and_checks": ["Single points in def2-TZVPD and SMD water, with any CCSD(T) in a local approximation (DLPNO) and near its basis limit, on B3LYP-D4's structures and vibrations of the lowest forms that a learned potential proposed, at 25 °C. Each species' form was chosen by ωB97M-V, allowing for outer waters, and so needn't be its lowest without them, or in another method. Against 184 pKa values of complexes and oxoacids that were measured, or follow from measured constants, ωB97M-V's values with no outer waters were 3.7 powers of ten off on average (61% of their mean size), with a mean error of −1.6. The other methods' average misses were: PBE0-D3(BJ) 3.7, r²SCAN-D4 3.6, LC-ωPBE-D3(BJ) 3.8, CCSD(T) 4.3 (on 98). Between like-charged cases that differ only in the ion or the ligand, the 1583 changes were off by 91% of their measured mean size, and 87% of the 1256 of a power of ten or more had the right sign. Within one oxidation state, the 564 changes were off by 118% of their measured mean size, and 85% of the 363 of a power of ten or more had the right sign. The check of ωB97M-V, whose marks were 2 powers of ten, 50% and 85%, was missed. "], "members": [{"member": "q = +1", "note": "[Ca(C₆H₅O₂)(H₂O)₅]⁺ + H₂O ⇌ [Ca(C₆H₄O₂)(H₂O)₆] + H⁺.", "ωB97M-V": 13.2, "PBE0-D3(BJ)": 13.8, "r²SCAN-D4": 11.8, "LC-ωPBE-D3(BJ)": 16.0}, {"member": "q = 0", "note": "[Ca(C₆H₄O₂)(H₂O)₆] ⇌ [Ca(C₆H₄O₂)(OH)(H₂O)₅]⁻ + H⁺.", "ωB97M-V": 15.4, "PBE0-D3(BJ)": 18.2, "r²SCAN-D4": 16.2, "LC-ωPBE-D3(BJ)": 18.6}], "agreement": {"margin": 0.5, "all methods": {"on_each_member's_sign": {"agree": 2, "disagree": 0}, "on_each_pair's_order": {"agree": 1, "disagree": 0}}, "PBE0-D3(BJ) against ωB97M-V": {"on_each_member's_sign": {"agree": 2, "disagree": 0}, "on_each_pair's_order": {"agree": 1, "disagree": 0}, "mean_difference": 1.7, "mean_absolute_difference_as_percent_of_the_mean_size": 11.9, "mean_absolute_difference_in_changes_between_members_as_percent_of_their_mean_size": 100.0}, "r²SCAN-D4 against ωB97M-V": {"on_each_member's_sign": {"agree": 2, "disagree": 0}, "on_each_pair's_order": {"agree": 1, "disagree": 0}, "mean_difference": -0.3, "mean_absolute_difference_as_percent_of_the_mean_size": 7.7, "mean_absolute_difference_in_changes_between_members_as_percent_of_their_mean_size": 100.0}, "LC-ωPBE-D3(BJ) against ωB97M-V": {"on_each_member's_sign": {"agree": 2, "disagree": 0}, "on_each_pair's_order": {"agree": 1, "disagree": 0}, "mean_difference": 3.0, "mean_absolute_difference_as_percent_of_the_mean_size": 21.0, "mean_absolute_difference_in_changes_between_members_as_percent_of_their_mean_size": 18.2}}}]}